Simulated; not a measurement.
{"series": "Core levels after adsorption of H2O2 on amorphous SiO₂", "what_changes": "how the surface is ended", "about": "These values are gathered from the members' own records, and the series may have further members that aren't given here. A pair of members is compared in the methods that have both. The methods disagree on it if two put it in opposite orders, each by more than any stated margin, and it's otherwise too close to tell if one is within that margin. Signs are counted likewise. A percentage is null where the mean size is within the margin. Agreement between methods doesn't show that they're right.", "quantities": [{"quantity": "O 1s binding energy from the clean face's vacuum level, in eV", "methods_and_checks": ["Plane-wave PAW DFT in VASP 6.6.1, as the difference of total energies with and without a core hole, corrected on a surface for the hole's periodic images. Each functional takes the same structure, which r²SCAN+rVV10 in our DFT code relaxed, mostly from a learned potential's proposal. Each element's binding energies are tied to one measured line, so the functionals' agreement on their size shows little, and it's their changes between members that test them. The runs have a frozen core, and on our test molecules r²SCAN's 2p shifts of Al, Si, P and S were on average 6 to 7% larger than all-electron PySCF's, by up to 0.6 eV, and some metals' were off by as large a share or more. A small shift whose initial- and final-state parts nearly cancel can be off by a larger one. A member with unlike atoms of an element gives the sort that its note names. Unless the quantity names an element, that atom can be of another element from one member to the next, as the one that binds comes first. Outside metals each face has its own zero, its vacuum level, so a change of binding energy between faces includes that of their potentials, and spectra wouldn't show it as it stands. Members can differ in their site and coverage, and their own records have the known errors."], "members": [{"member": "amorphous SiO₂ with 4.1 OH per nm²", "note": "1s of O in H2O2 (which has no bond to the surface), bonded to H and O; its own record has a doubt; its sort is unchecked against measurements. Its energy was slow to settle, probably as electrons drifted into a level that the hole pulls down, so every functional's value may include some or all of that transfer.", "HSE06": 540.11, "PBEsol": 539.99}, {"member": "dried amorphous SiO₂, with strained, exposed Si and 1.4 free OH per nm²", "note": "1s of O in H2O2, bonded to H and O, and to Si of the surface; its own record has a doubt; its sort is unchecked against measurements. Its energy was slow to settle, probably as electrons drifted into a level that the hole pulls down, so every functional's value may include some or all of that transfer.", "HSE06": 541.73, "PBEsol": 541.62}]}, {"quantity": "shift from free H2O2's O bonded to H and O, in eV", "methods_and_checks": ["Plane-wave PAW DFT in VASP 6.6.1, as the difference of total energies with and without a core hole, corrected on a surface for the hole's periodic images. Each functional takes the same structure, which r²SCAN+rVV10 in our DFT code relaxed, mostly from a learned potential's proposal. Each element's binding energies are tied to one measured line, so the functionals' agreement on their size shows little, and it's their changes between members that test them. The runs have a frozen core, and on our test molecules r²SCAN's 2p shifts of Al, Si, P and S were on average 6 to 7% larger than all-electron PySCF's, by up to 0.6 eV, and some metals' were off by as large a share or more. A small shift whose initial- and final-state parts nearly cancel can be off by a larger one. A member with unlike atoms of an element gives the sort that its note names. Unless the quantity names an element, that atom can be of another element from one member to the next, as the one that binds comes first. Outside metals each face has its own zero, its vacuum level, so a change of binding energy between faces includes that of their potentials, and spectra wouldn't show it as it stands. Members can differ in their site and coverage, and their own records have the known errors."], "members": [{"member": "amorphous SiO₂ with 4.1 OH per nm²", "note": "1s of O in H2O2 (which has no bond to the surface), bonded to H and O; counted from free H2O2's O bonded to H and O; its own record has a doubt; its sort is unchecked against measurements. Its energy was slow to settle, probably as electrons drifted into a level that the hole pulls down, so every functional's value may include some or all of that transfer.", "HSE06": -0.78, "PBEsol": -0.98}, {"member": "dried amorphous SiO₂, with strained, exposed Si and 1.4 free OH per nm²", "note": "1s of O in H2O2, bonded to H and O, and to Si of the surface; counted from free H2O2's O bonded to H and O; its own record has a doubt; its sort is unchecked against measurements. Its energy was slow to settle, probably as electrons drifted into a level that the hole pulls down, so every functional's value may include some or all of that transfer.", "HSE06": 0.84, "PBEsol": 0.65}]}]}